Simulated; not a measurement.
{"formula": "Al2S3", "space_group": "I4_1/amd", "property": "electric field gradients and quadrupole couplings", "method": {"name": "r²SCAN", "program": "dft", "known_error": "In our tests on 74 crystals, 83 quadrupole couplings of various elements lay typically 10% from the measured ones, and within 25% four times in five, though small ones can be far off."}, "notes": ["The gradients are for atoms at rest. Vzz is the tensor's principal value of largest size. A coupling is the size of eQVzz/h, for the isotope's tabulated quadrupole moment Q (Stone, IAEA, INDC(NDS)-0833, 2021). A site's number counts its element's sites in the structure's order.", "The remaining notes are on the crystal's structure and ground state.", "The gap in r²SCAN is typically 20 to 30% too narrow, by our tests."], "values": {"sites": {"Al1": {"Vzz_1e21_V_per_m2": -3.08, "asymmetry": 0.04, "Vzz_axis": "along c (towards a neighbouring S)", "isotope": "27Al", "quadrupole_coupling_size_MHz": 10.9, "highest_NQR_line_MHz": 3.28}, "Al2": {"Vzz_1e21_V_per_m2": -0.46, "asymmetry": 0.47, "Vzz_axis": "at right angles to c", "isotope": "27Al", "quadrupole_coupling_size_MHz": 1.65, "highest_NQR_line_MHz": 0.475}, "Al3": {"Vzz_1e21_V_per_m2": 1.3, "asymmetry": 0.52, "Vzz_axis": "towards a neighbouring S", "isotope": "27Al", "quadrupole_coupling_size_MHz": 4.62, "highest_NQR_line_MHz": 1.32}, "S1": {"Vzz_1e21_V_per_m2": 5.7, "asymmetry": 0.17, "isotope": "33S", "quadrupole_coupling_size_MHz": 9.57, "highest_NQR_line_MHz": 4.81}, "S2": {"Vzz_1e21_V_per_m2": -4.92, "asymmetry": 0.1, "isotope": "33S", "quadrupole_coupling_size_MHz": 8.25, "highest_NQR_line_MHz": 4.13}, "S3": {"Vzz_1e21_V_per_m2": 4.84, "asymmetry": 0.23, "isotope": "33S", "quadrupole_coupling_size_MHz": 8.13, "highest_NQR_line_MHz": 4.1}}}, "structure": {"origin_choice": 2, "cell": {"a": 7.049, "c": 29.966}, "sites": [["Al", "8c", 0, 0, 0], ["Al", "8e", 0, 0.25, 0.2047], ["Al", "16h", 0, 0.0204, 0.6683], ["S", "16h", 0, 0.0072, 0.7496], ["S", "16h", 0, 0.013, 0.078], ["S", "16h", 0, 0.0192, 0.4131]], "relaxed_in": "r²SCAN", "starting_structure": "a calculated one from the Materials Project"}, "ground_state": {"method": "r²SCAN", "program": "dft", "energy_above_hull_meV_per_atom": 0, "magnetic_order": "none"}, "notes_on_the_results": {"notes": ["By Löwdin's projections, Al1's p orbital along the axis of Vzz holds 0.61 electrons, and the two across it 0.54 each on average; Al2's p orbital along the axis of Vzz holds 0.53 electrons, and the two across it 0.50 each on average; Al3's p orbital along the axis of Vzz holds 0.54 electrons, and the two across it 0.57 each on average. These counts move charge from anions to cations, so they compare only between sites with like neighbours, and to about 0.03 electron. In our tests an imbalance of under 0.2 electron followed the gradient poorly."]}, "run_times": {"this_property": ["r²SCAN single point with electric field gradients (40 atoms, 64 k-points): 9 s on 16 vCPUs (AMD EPYC).", "r²SCAN single point (40 atoms, 64 k-points): 16 s on 16 vCPUs (AMD EPYC).", "Together these used 6.7 vCPU-minutes."]}}